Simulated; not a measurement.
{"material": "ZrB₂ on Si(001)", "family": "metallic compounds on silicon and germanium", "design": {"semiconductor": "Si", "face": "(001)", "contact": "ZrB2"}, "name": "ZrB₂ on Si(001)", "semiconductor": "Si", "semiconductor_face": "(001)", "contact": "ZrB2", "contact_structure": "AlB₂ type", "contact_space_group": "P6/mmm", "spin": "none, so any magnetic order is left out", "terminating_element": null, "segregated_element": null, "method": "Periodic cells of alternating semiconductor and contact, each with two interfaces and its own orientation of the contact, which takes the strain. The learned potential PET-MAD chose each cell's endings and arrangement. Our DFT code then relaxed all but the semiconductor's middle in r²SCAN (PAW, 480 eV). A barrier joins r²SCAN's Fermi level to the bulk's HSE06 band edges through the electrostatic potential in that middle, with spin–orbit coupling in the valence edge. It and the interface energy are means of the cell's two interfaces. The interface energy is against the bulk semiconductor and the strained contact, whose strain energy is the learned potential's, at the chemical potentials given, which are in the middle of any range that is left free, and against the pure element for any added atoms. That with no reservoir has each cell at the potentials that favour it least, of those that the two crystals allow. A relaxation has settled once its forces are under 0.12 eV/Å and the next step promises under 0.03 eV, or once they are under 0.35 eV/Å and two steps have gained under 0.03 eV.", "check_against_measurements": {"summary": "This method failed its comparison with measurements on such contacts. Against published barriers of 12 compound contacts on Si and Ge, half of them sputtered nitrides and most with one reading, it was 0.30 eV off (root mean square). The difference between two contacts was 0.36 eV off, which is worse than the 0.26 eV of predicting none, and had the right sign in only 7 of 18 pairs that differ by 0.2 eV or more. Three of the nitrides, including the worst miss, had an amorphous layer at the interface, which the calculation lacks, but it fails without them too. SiGe and interface energies are unchecked. So these values are this method's, and aren't known to be a real contact's.", "properties": {}}, "notes": ["every interface is clean and at 0 K; the search lets the outer 3 to 4 Å of each crystal mix, which for a reactive metal can take up most or all of the contact, as that may be only 11 Å thick", "the search is short and can miss the lowest arrangement, and the barriers have no image lowering or band bending", "the k-mesh is shifted to leave out the zone's centre, so states at a band's very edge aren't sampled; a negative barrier means that the Fermi level lies in the band, and its size is rough", "VASP supplied the band edges' small steps from the k-mesh to the true extrema, and the spin–orbit shift"], "electron_barrier_eV": 0.42, "hole_barrier_eV": 0.7, "hse06_band_gap_eV": 1.12, "interface_energy_J_per_m2": 2.03, "interface_energy_with_no_reservoir_J_per_m2": 2.87, "values_are": "means over the cells", "cells_without_a_result": 0, "barrier_standard_error_eV": 0.1, "barrier_standard_error_is": "from the 0.14 eV by which such a contact's cells usually scatter", "chemical_potentials_against_the_elements_eV": {"Si": 0.0, "Zr": -1.6, "B": -0.8}, "cells": [{"contact_face": "(0001)", "contact_strains_percent": [3.0, -0.9], "area_angstrom2": 44.4, "formula": "B40Si44Zr25", "electron_barrier_eV": 0.52, "hole_barrier_eV": 0.6, "interface_energy_J_per_m2": 1.83, "rough_electron_barriers_at_the_semiconductors_upper_and_lower_faces_from_the_field_in_its_middle_eV": [0.64, 0.39], "depth_of_the_deepest_atom_whose_bonding_differs_from_the_bulks_angstrom": 4.0, "k_mesh": [6, 4, 1], "largest_force_eV_per_angstrom": 0.063, "relaxation_settled": true, "thickest_mixed_layer_angstrom": 0.0, "contact_atoms": 65, "contact_atoms_over_3.6_angstrom_from_the_semiconductors": 55, "structure_from_the_learned_potential": {"lattice_angstrom": [[3.846, 3.846, 0.0], [-7.693, 3.846, 0.0], [3.029, -1.576, 35.831]], "species": ["B", "B", "B", "B", "B", "B", "B", "B", "B", "B", "Zr", "Zr", "Zr", "Zr", "Zr", "Si", "Si", "Si", "Si", "Si", "Si", "Si", "Si", "Si", "Si", "Si", "Si", "Si", "Si", "Si", "Si", "Si", "Si", "Si", "Si", "Si", "Si", "Si", "Si", "Si", "Si", "Si", "Si", "Si", "Si", "Si", "Si", "Si", "Si", "Si", "Si", "Si", "Si", "Si", "Si", "Si", "Si", "Si", "Si", "Zr", "Zr", "Zr", "Zr", "Zr", "B", "B", "B", "B", "B", "B", "B", "B", "B", "B", "Zr", "Zr", "Zr", "Zr", "Zr", "B", "B", "B", "B", "B", "B", "B", "B", "B", "B", "Zr", "Zr", "Zr", "Zr", "Zr", "B", "B", "B", "B", "B", "B", "B", "B", "B", "B", "Zr", "Zr", "Zr", "Zr", "Zr"], "cartesian_positions_angstrom": [[-0.492, 0.305, -12.519], [-5.117, 4.945, -12.515], [-6.385, 3.664, -12.508], [-2.019, 5.688, -12.502], [2.076, 2.872, -12.506], [0.261, 3.388, -12.5], [-2.801, 2.628, -12.499], [-1.01, 2.127, -12.498], [-3.293, 4.427, -12.493], [-0.24, 5.189, -12.483], [1.585, 4.649, -10.847], [-4.597, 3.179, -10.822], [-3.778, 6.214, -10.798], [0.733, 1.602, -10.776], [-1.524, 3.874, -10.674], [-3.134, 2.177, -8.768], [-5.274, 5.433, -8.708], [-1.795, 5.847, -8.592], [3.187, 3.851, -8.523], [0.771, 3.492, -8.458], [-2.023, 3.79, -7.449], [-5.676, 3.81, -7.143], [-3.765, 3.854, -5.962], [3.791, 3.886, -6.172], [-0.049, 3.787, -6.211], [-3.846, 5.77, -4.76], [0.0, 1.923, -4.76], [0.0, 5.77, -4.76], [-1.923, 1.923, -3.4], [-1.923, 5.77, -3.4], [1.923, 1.923, -3.4], [-1.923, 3.846, -2.04], [-5.77, 3.846, -2.04], [1.923, 3.846, -2.04], [3.846, 3.846, -0.68], [0.0, 3.846, -0.68], [-3.846, 3.846, -0.68], [0.0, 1.923, 0.68], [0.0, 5.77, 0.68], [-3.846, 5.77, 0.68], [-1.923, 5.77, 2.04], [1.923, 1.923, 2.04], [-1.923, 1.923, 2.04], [-5.77, 3.846, 3.4], [1.923, 3.846, 3.4], [-1.923, 3.846, 3.4], [0.0, 3.846, 4.76], [-3.846, 3.846, 4.76], [0.0, 0.0, 4.76], [0.041, 5.753, 6.119], [-3.897, 5.78, 6.108], [0.0, 1.926, 6.14], [-1.935, 5.768, 7.378], [-1.891, 1.806, 7.609], [1.893, 2.034, 7.606], [-1.955, 3.85, 8.776], [-5.784, 3.84, 8.777], [3.199, 3.764, 8.894], [0.565, 3.931, 8.916], [-1.621, 1.574, 10.912], [1.557, 2.313, 10.923], [-3.876, 3.868, 10.99], [-0.799, 4.638, 11.098], [-3.114, 6.947, 11.097], [-0.276, 2.835, 12.692], [0.212, 1.053, 12.694], [2.777, 3.622, 12.706], [1.005, 4.113, 12.706], [-3.348, 2.082, 12.718], [-4.406, 5.651, 12.72], [-2.084, 3.344, 12.728], [-5.671, 4.39, 12.728], [-2.596, 5.145, 12.735], [-5.16, 2.591, 12.735], [-1.566, 1.558, 14.478], [1.504, 2.331, 14.479], [-3.877, 3.868, 14.494], [-0.794, 4.632, 14.49], [-3.114, 6.949, 14.491], [2.793, 3.616, 16.253], [-5.669, 4.386, 16.254], [-3.358, 2.076, 16.254], [-0.283, 2.845, 16.253], [-2.59, 5.154, 16.254], [0.223, 1.045, 16.253], [-4.394, 5.66, 16.254], [-2.083, 3.35, 16.255], [0.994, 4.12, 16.253], [-5.162, 2.582, 16.254], [-1.567, 1.56, 18.022], [1.509, 2.33, 18.022], [-3.876, 3.869, 18.022], [-0.798, 4.638, 18.023], [-3.107, 6.946, 18.023], [2.795, 3.617, 19.792], [-5.667, 4.386, 19.792], [-3.358, 2.078, 19.791], [-0.28, 2.847, 19.792], [-2.589, 5.156, 19.79], [0.225, 1.045, 19.792], [-4.392, 5.661, 19.791], [-2.083, 3.352, 19.791], [0.996, 4.121, 19.792], [-5.161, 2.583, 19.79], [-1.563, 1.561, 21.562], [1.511, 2.333, 21.565], [-3.876, 3.872, 21.556], [-0.795, 4.639, 21.555], [-3.11, 6.947, 21.56]]}, "structure_relaxed_in_r2scan": {"lattice_angstrom": [[3.846, 3.846, 0.0], [-7.693, 3.846, 0.0], [3.073, -1.576, 35.78]], "species": ["B", "B", "B", "B", "B", "B", "B", "B", "B", "B", "Zr", "Zr", "Zr", "Zr", "Zr", "Si", "Si", "Si", "Si", "Si", "Si", "Si", "Si", "Si", "Si", "Si", "Si", "Si", "Si", "Si", "Si", "Si", "Si", "Si", "Si", "Si", "Si", "Si", "Si", "Si", "Si", "Si", "Si", "Si", "Si", "Si", "Si", "Si", "Si", "Si", "Si", "Si", "Si", "Si", "Si", "Si", "Si", "Si", "Si", "Zr", "Zr", "Zr", "Zr", "Zr", "B", "B", "B", "B", "B", "B", "B", "B", "B", "B", "Zr", "Zr", "Zr", "Zr", "Zr", "B", "B", "B", "B", "B", "B", "B", "B", "B", "B", "Zr", "Zr", "Zr", "Zr", "Zr", "B", "B", "B", "B", "B", "B", "B", "B", "B", "B", "Zr", "Zr", "Zr", "Zr", "Zr"], "cartesian_positions_angstrom": [[-0.538, 0.305, -12.509], [-5.157, 4.938, -12.507], [-6.425, 3.656, -12.495], [-2.066, 5.687, -12.498], [2.032, 2.87, -12.498], [0.216, 3.384, -12.494], [-2.841, 2.623, -12.492], [-1.052, 2.12, -12.483], [-3.335, 4.422, -12.489], [-0.285, 5.18, -12.477], [1.534, 4.642, -10.824], [-4.633, 3.162, -10.823], [-3.832, 6.204, -10.801], [0.696, 1.595, -10.762], [-1.588, 3.875, -10.654], [-3.192, 2.198, -8.738], [-5.331, 5.444, -8.669], [-1.828, 5.872, -8.57], [3.181, 3.876, -8.537], [0.779, 3.475, -8.439], [-2.012, 3.795, -7.459], [-5.683, 3.803, -7.097], [-3.75, 3.851, -5.961], [3.776, 3.882, -6.167], [-0.039, 3.796, -6.206], [-3.846, 5.77, -4.76], [0.0, 1.923, -4.76], [0.0, 5.77, -4.76], [-1.923, 1.923, -3.4], [-1.923, 5.77, -3.4], [1.923, 1.923, -3.4], [-1.923, 3.846, -2.04], [-5.77, 3.846, -2.04], [1.923, 3.846, -2.04], [3.846, 3.846, -0.68], [0.0, 3.846, -0.68], [-3.846, 3.846, -0.68], [0.0, 1.923, 0.68], [0.0, 5.77, 0.68], [-3.846, 5.77, 0.68], [-1.923, 5.77, 2.04], [1.923, 1.923, 2.04], [-1.923, 1.923, 2.04], [-5.77, 3.846, 3.4], [1.923, 3.846, 3.4], [-1.923, 3.846, 3.4], [0.0, 3.846, 4.76], [-3.846, 3.846, 4.76], [0.0, 0.0, 4.76], [0.002, 5.732, 6.117], [-3.865, 5.807, 6.114], [-0.008, 1.926, 6.16], [-1.934, 5.769, 7.464], [-1.933, 1.836, 7.582], [1.914, 2.018, 7.577], [-2.463, 3.836, 8.771], [-5.275, 3.863, 8.77], [3.165, 3.812, 8.824], [0.636, 3.893, 8.82], [-1.611, 1.58, 10.841], [1.563, 2.302, 10.849], [-3.87, 3.865, 11.066], [-0.811, 4.637, 10.976], [-3.084, 6.94, 10.982], [-0.268, 2.837, 12.633], [0.217, 1.047, 12.634], [2.784, 3.618, 12.644], [1.012, 4.114, 12.643], [-3.337, 2.066, 12.672], [-4.405, 5.664, 12.673], [-2.062, 3.345, 12.685], [-5.68, 4.385, 12.686], [-2.583, 5.15, 12.692], [-5.158, 2.579, 12.693], [-1.561, 1.554, 14.432], [1.509, 2.331, 14.432], [-3.872, 3.866, 14.456], [-0.789, 4.631, 14.446], [-3.108, 6.947, 14.447], [2.796, 3.612, 16.206], [-5.666, 4.383, 16.21], [-3.352, 2.073, 16.209], [-0.279, 2.842, 16.206], [-2.586, 5.151, 16.209], [0.226, 1.044, 16.207], [-4.392, 5.659, 16.21], [-2.079, 3.35, 16.21], [0.999, 4.12, 16.207], [-5.159, 2.581, 16.21], [-1.564, 1.558, 17.977], [1.511, 2.328, 17.977], [-3.873, 3.866, 17.976], [-0.796, 4.636, 17.978], [-3.103, 6.944, 17.979], [2.798, 3.612, 19.747], [-5.665, 4.382, 19.748], [-3.355, 2.074, 19.745], [-0.278, 2.843, 19.747], [-2.587, 5.15, 19.747], [0.227, 1.042, 19.746], [-4.39, 5.659, 19.747], [-2.082, 3.351, 19.748], [0.996, 4.121, 19.746], [-5.159, 2.582, 19.745], [-1.562, 1.558, 21.513], [1.514, 2.328, 21.515], [-3.875, 3.866, 21.508], [-0.794, 4.636, 21.507], [-3.107, 6.942, 21.513]]}}, {"contact_face": "(11-20)", "contact_strains_percent": [2.1, -0.9], "area_angstrom2": 59.2, "formula": "B46Si68Zr24", "electron_barrier_eV": 0.33, "hole_barrier_eV": 0.79, "interface_energy_J_per_m2": 2.24, "k_mesh": [6, 4, 1], "largest_force_eV_per_angstrom": 0.067, "relaxation_settled": true, "thickest_mixed_layer_angstrom": 0.0, "contact_atoms": 70, "contact_atoms_over_3.6_angstrom_from_the_semiconductors": 38, "structure_from_the_learned_potential": {"lattice_angstrom": [[3.846, 3.846, 0.0], [-7.693, 7.693, 0.0], [2.982, -0.983, 35.452]], "species": ["Zr", "B", "Zr", "B", "B", "Zr", "B", "B", "B", "Zr", "B", "B", "B", "B", "B", "Zr", "B", "Zr", "B", "B", "B", "B", "Zr", "Zr", "Zr", "B", "Si", "Si", "Si", "Si", "Si", "Si", "Si", "Si", "Si", "Si", "Si", "Si", "Si", "Si", "Si", "Si", "Si", "Si", "Si", "Si", "Si", "Si", "Si", "Si", "Si", "Si", "Si", "Si", "Si", "Si", "Si", "Si", "Si", "Si", "Si", "Si", "Si", "Si", "Si", "Si", "Si", "Si", "Si", "Si", "Si", "Si", "Si", "Si", "Si", "Si", "Si", "Si", "Si", "Si", "Si", "Si", "Si", "Si", "Si", "Si", "Si", "Si", "Si", "Si", "Si", "Si", "Si", "Si", "Zr", "Zr", "Zr", "B", "B", "B", "B", "B", "B", "Zr", "B", "B", "Zr", "B", "Zr", "B", "B", "B", "B", "B", "B", "B", "B", "Zr", "Zr", "Zr", "Zr", "Zr", "Zr", "B", "B", "B", "B", "B", "B", "Zr", "Zr", "Zr", "B", "B", "B", "B", "B", "B"], "cartesian_positions_angstrom": [[-4.049, 9.737, -16.8], [-5.323, 5.886, -16.795], [-1.48, 7.166, -16.734], [1.074, 2.042, -16.782], [-4.041, 7.167, -16.78], [1.078, 4.601, -16.721], [-0.206, 0.763, -16.767], [-2.757, 3.327, -16.697], [-1.484, 4.595, -16.689], [-5.968, 7.808, -15.303], [-2.155, 9.125, -15.213], [-3.426, 7.85, -15.2], [1.76, 2.641, -15.185], [3.033, 3.918, -15.178], [-0.824, 5.258, -15.139], [-3.436, 5.266, -15.127], [0.407, 6.512, -15.092], [-0.825, 2.663, -15.093], [-5.382, 5.987, -13.736], [-4.108, 7.169, -13.706], [1.158, 1.912, -13.707], [-0.134, 0.748, -13.663], [-1.575, 7.279, -13.591], [1.2, 4.517, -13.587], [-4.021, 9.727, -13.589], [-2.903, 3.255, -13.546], [-1.495, 4.563, -13.101], [-5.932, 7.782, -12.599], [-3.622, 7.579, -11.66], [-3.623, 3.673, -11.627], [3.176, 4.023, -11.612], [0.21, 3.912, -11.263], [-3.901, 9.635, -10.426], [-3.768, 5.668, -10.312], [-0.085, 1.914, -10.131], [0.059, 5.834, -10.009], [-1.929, 9.631, -9.017], [-5.762, 9.567, -8.919], [-1.943, 5.8, -8.807], [-1.903, 1.94, -8.67], [-5.751, 7.655, -7.55], [-1.962, 7.756, -7.53], [1.943, 3.784, -7.471], [-1.916, 3.897, -7.41], [0.031, -0.018, -6.139], [0.022, 3.844, -6.099], [-0.036, 7.711, -6.127], [-3.856, 7.697, -6.137], [0.0, 1.923, -4.76], [0.0, 5.77, -4.76], [-3.846, 5.77, -4.76], [-3.846, 9.616, -4.76], [-5.77, 5.77, -3.4], [1.923, 1.923, -3.4], [-1.923, 1.923, -3.4], [-1.923, 5.77, -3.4], [-5.77, 7.693, -2.04], [1.923, 3.846, -2.04], [-1.923, 3.846, -2.04], [-1.923, 7.693, -2.04], [0.0, 7.693, -0.68], [-3.846, 7.693, -0.68], [0.0, 0.0, -0.68], [0.0, 3.846, -0.68], [-3.846, 5.77, 0.68], [-3.846, 9.616, 0.68], [0.0, 1.923, 0.68], [0.0, 5.77, 0.68], [-1.923, 1.923, 2.04], [-1.923, 5.77, 2.04], [-1.923, 9.616, 2.04], [-5.77, 9.616, 2.04], [-1.923, 3.846, 3.4], [-1.923, 7.693, 3.4], [-5.77, 7.693, 3.4], [1.923, 3.846, 3.4], [0.0, 0.0, 4.76], [0.0, 3.846, 4.76], [-3.846, 3.846, 4.76], [-3.846, 7.693, 4.76], [0.02, 1.915, 6.221], [0.049, 5.72, 6.088], [-3.787, 5.768, 6.094], [-3.925, 9.672, 6.122], [-5.778, 5.921, 7.323], [-1.856, 5.623, 7.442], [-1.939, 1.93, 7.557], [1.939, 1.919, 7.693], [-2.529, 3.878, 8.838], [-5.071, 7.506, 8.866], [1.53, 3.924, 8.922], [-0.972, 7.099, 9.022], [-2.915, 8.601, 9.033], [-0.456, 1.692, 10.473], [-0.477, 4.329, 10.775], [-5.511, 9.417, 10.762], [-2.982, 6.796, 10.889], [-5.563, 6.835, 10.834], [2.043, 4.185, 10.868], [-2.939, 9.435, 10.872], [-2.998, 4.184, 10.902], [-0.414, 6.827, 10.968], [-4.906, 7.496, 12.359], [-3.63, 11.326, 12.363], [-3.616, 8.754, 12.367], [1.469, 3.596, 12.384], [1.504, 6.161, 12.4], [-2.331, 4.883, 12.399], [-1.056, 8.756, 12.398], [-1.075, 6.171, 12.43], [0.23, 2.351, 12.42], [-0.419, 1.692, 13.973], [-5.56, 6.839, 13.96], [-2.99, 9.408, 13.965], [2.149, 4.26, 13.972], [-2.985, 4.246, 13.98], [-0.415, 6.816, 13.993], [-5.556, 9.396, 13.967], [-0.417, 4.245, 13.984], [-2.992, 6.833, 13.984], [-1.067, 8.756, 15.538], [-3.635, 11.324, 15.554], [1.514, 6.171, 15.561], [-2.339, 4.892, 15.542], [-4.922, 7.481, 15.536], [0.223, 2.334, 15.568], [-1.056, 6.175, 15.549], [-3.639, 8.765, 15.537], [1.504, 3.615, 15.559], [-2.991, 6.832, 17.083], [-5.561, 9.4, 17.141], [-0.409, 4.25, 17.137], [-0.414, 6.818, 17.113], [-3.0, 9.402, 17.111], [2.147, 4.259, 17.152], [-2.979, 4.253, 17.107], [-5.566, 6.837, 17.114], [-0.421, 1.692, 17.16]]}, "structure_relaxed_in_r2scan": {"lattice_angstrom": [[3.846, 3.846, 0.0], [-7.693, 7.693, 0.0], [2.978, -0.985, 35.461]], "species": ["Zr", "B", "Zr", "B", "B", "Zr", "B", "B", "B", "Zr", "B", "B", "B", "B", "B", "Zr", "B", "Zr", "B", "B", "B", "B", "Zr", "Zr", "Zr", "B", "Si", "Si", "Si", "Si", "Si", "Si", "Si", "Si", "Si", "Si", "Si", "Si", "Si", "Si", "Si", "Si", "Si", "Si", "Si", "Si", "Si", "Si", "Si", "Si", "Si", "Si", "Si", "Si", "Si", "Si", "Si", "Si", "Si", "Si", "Si", "Si", "Si", "Si", "Si", "Si", "Si", "Si", "Si", "Si", "Si", "Si", "Si", "Si", "Si", "Si", "Si", "Si", "Si", "Si", "Si", "Si", "Si", "Si", "Si", "Si", "Si", "Si", "Si", "Si", "Si", "Si", "Si", "Si", "Zr", "Zr", "Zr", "B", "B", "B", "B", "B", "B", "Zr", "B", "B", "Zr", "B", "Zr", "B", "B", "B", "B", "B", "B", "B", "B", "Zr", "Zr", "Zr", "Zr", "Zr", "Zr", "B", "B", "B", "B", "B", "B", "Zr", "Zr", "Zr", "B", "B", "B", "B", "B", "B"], "cartesian_positions_angstrom": [[-4.041, 9.733, -16.796], [-5.323, 5.885, -16.789], [-1.48, 7.175, -16.726], [1.091, 2.046, -16.782], [-4.033, 7.17, -16.774], [1.094, 4.594, -16.724], [-0.2, 0.761, -16.767], [-2.754, 3.326, -16.695], [-1.477, 4.591, -16.698], [-5.963, 7.813, -15.278], [-2.154, 9.134, -15.214], [-3.424, 7.853, -15.199], [1.77, 2.64, -15.193], [3.042, 3.914, -15.184], [-0.8, 5.25, -15.132], [-3.424, 5.257, -15.105], [0.422, 6.512, -15.098], [-0.81, 2.655, -15.092], [-5.381, 5.99, -13.716], [-4.089, 7.169, -13.688], [1.161, 1.928, -13.684], [-0.133, 0.745, -13.651], [-1.564, 7.284, -13.616], [1.218, 4.51, -13.6], [-4.01, 9.719, -13.558], [-2.898, 3.27, -13.516], [-1.479, 4.589, -13.125], [-5.924, 7.782, -12.586], [-3.513, 7.593, -11.643], [-3.72, 3.668, -11.594], [3.155, 4.025, -11.594], [0.222, 3.913, -11.278], [-3.908, 9.637, -10.397], [-3.779, 5.684, -10.314], [-0.092, 1.919, -10.137], [0.028, 5.816, -10.005], [-1.932, 9.633, -9.005], [-5.766, 9.564, -8.907], [-1.968, 5.795, -8.799], [-1.919, 1.946, -8.683], [-5.757, 7.656, -7.534], [-1.97, 7.752, -7.524], [1.939, 3.791, -7.476], [-1.926, 3.895, -7.407], [0.021, -0.018, -6.134], [0.018, 3.845, -6.103], [-0.042, 7.707, -6.124], [-3.859, 7.699, -6.13], [0.0, 1.923, -4.76], [0.0, 5.77, -4.76], [-3.846, 5.77, -4.76], [-3.846, 9.616, -4.76], [-5.77, 5.77, -3.4], [1.923, 1.923, -3.4], [-1.923, 1.923, -3.4], [-1.923, 5.77, -3.4], [-5.77, 7.693, -2.04], [1.923, 3.846, -2.04], [-1.923, 3.846, -2.04], [-1.923, 7.693, -2.04], [0.0, 7.693, -0.68], [-3.846, 7.693, -0.68], [0.0, 0.0, -0.68], [0.0, 3.846, -0.68], [-3.846, 5.77, 0.68], [-3.846, 9.616, 0.68], [0.0, 1.923, 0.68], [0.0, 5.77, 0.68], [-1.923, 1.923, 2.04], [-1.923, 5.77, 2.04], [-1.923, 9.616, 2.04], [-5.77, 9.616, 2.04], [-1.923, 3.846, 3.4], [-1.923, 7.693, 3.4], [-5.77, 7.693, 3.4], [1.923, 3.846, 3.4], [0.0, 0.0, 4.76], [0.0, 3.846, 4.76], [-3.846, 3.846, 4.76], [-3.846, 7.693, 4.76], [0.025, 1.916, 6.215], [0.065, 5.722, 6.088], [-3.79, 5.768, 6.094], [-3.937, 9.675, 6.117], [-5.784, 5.943, 7.313], [-1.855, 5.6, 7.426], [-1.922, 1.909, 7.565], [1.937, 1.921, 7.688], [-2.549, 3.857, 8.82], [-5.054, 7.512, 8.863], [1.426, 3.919, 8.908], [-0.972, 7.098, 9.002], [-2.895, 8.574, 9.015], [-0.435, 1.676, 10.484], [-0.453, 4.305, 10.815], [-5.51, 9.428, 10.778], [-2.963, 6.808, 10.896], [-5.566, 6.848, 10.834], [2.04, 4.185, 10.864], [-2.93, 9.429, 10.879], [-2.981, 4.182, 10.891], [-0.423, 6.837, 10.97], [-4.903, 7.496, 12.362], [-3.627, 11.321, 12.36], [-3.624, 8.757, 12.372], [1.481, 3.597, 12.401], [1.505, 6.151, 12.378], [-2.332, 4.885, 12.4], [-1.058, 8.753, 12.372], [-1.071, 6.162, 12.433], [0.239, 2.349, 12.432], [-0.415, 1.69, 13.988], [-5.553, 6.841, 13.954], [-2.99, 9.405, 13.963], [2.151, 4.256, 13.98], [-2.976, 4.246, 13.972], [-0.411, 6.812, 13.986], [-5.553, 9.396, 13.97], [-0.416, 4.247, 13.982], [-2.985, 6.828, 13.977], [-1.061, 8.75, 15.535], [-3.631, 11.32, 15.561], [1.511, 6.174, 15.566], [-2.333, 4.891, 15.546], [-4.915, 7.477, 15.539], [0.221, 2.331, 15.576], [-1.053, 6.175, 15.554], [-3.633, 8.762, 15.539], [1.508, 3.615, 15.565], [-2.984, 6.828, 17.091], [-5.556, 9.397, 17.153], [-0.408, 4.251, 17.154], [-0.414, 6.821, 17.12], [-2.99, 9.394, 17.112], [2.15, 4.253, 17.159], [-2.976, 4.256, 17.11], [-5.557, 6.833, 17.116], [-0.419, 1.696, 17.164]]}}], "notes_on_the_results": {"notes": ["the search could add or remove atoms at the chemical potentials given, as if from a reservoir, and the interface energy includes what that gained; had the two crystals been their only source, with pure elements left over, the same cells would give 2.87 J/m², or less if those elements reacted in turn"]}, "run_times": ["structure search with the learned potential PET-MAD, 3 runs (109 to 195 atoms): 777 to 1,140 s each on 16 vCPUs (AMD EPYC).", "r²SCAN relaxation in our DFT code, 2 runs (109 to 138 atoms): 95 to 185 s each on 16 vCPUs (AMD EPYC).", "r²SCAN single point in our DFT code (109 atoms): 173 s on 16 vCPUs (AMD EPYC).", "r²SCAN single point in our DFT code (138 atoms): 199 s on 16 vCPUs (AMD EPYC)."]}